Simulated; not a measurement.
{"formula": "Ca3PtAu3", "space_group": "C2/m", "property": "orbital make-up of the electronic states", "method": {"name": "r²SCAN, with Löwdin's projections of the states", "program": "our DFT code", "known_error": "In our tests on 61 crystals, our DFT code and VASP agreed within 0.05 eV on a centre and 1 point on a share nine times in ten, but another choice of orbitals often changes a share by 10 to 60% of itself, and typically moves a centre by 0.1 eV, or by 0.3 for an early metal's d and 0.7 for a metal's p."}, "notes": ["Our DFT code projects the states on free atoms' orbitals, made orthogonal by Löwdin's method, and our own script averages over energy, so counts and shares are approximate.", "A shell's centre is the mean energy of the middle 80% of its filled states, over all its element's atoms, and its marks are the means around their 10% and 90% points. Its count includes its share of the bonds, so a formally empty shell has one too.", "Energies are from the Fermi level, and states are counted down to −12 eV. A shell may have gaps between its marks, so its centre is a mean and needn't be a level. Weight in a distant band can pull a mark far out, and the centre too.", "Densities of states are of both spins, and are converged to about 5%, except beside narrow peaks and in dips. Those at the Fermi level are averaged over about 0.1 eV, so beside a steep edge they take in its tail.", "The empty d shell of Ca is projected on for the shares, and not for the counts.", "The d shell of Ca is wide enough to take in part of the neighbours' states, so its weight at the Fermi level can be too high.", "These states are calculated without spin–orbit coupling, which would split Au 5d and Pt 5d."], "caution": "Some of these results are doubtful; see the notes after them.", "values": {"filled_shells": {"Pt 5d": {"electrons_per_atom": 9.4, "centre_eV": -2.64, "lower_mark_eV": -4.9, "upper_mark_eV": -1.7}, "Au 5d": {"electrons_per_atom": 9.8, "centre_eV": -4.71, "lower_mark_eV": -5.6, "upper_mark_eV": -3.2}}, "states_at_the_fermi_level_per_eV_per_atom": 0.31, "mean_states_per_eV_per_atom_in_ranges_from_the_fermi_level": {"−1.5 to 0 eV": 0.31, "−0.3 to 0 eV": 0.27, "0 to 0.3 eV": 0.41, "0 to 1.5 eV": 0.53}, "shares_at_the_fermi_level_percent": {"Ca 3d": 36, "Pt 5d": 8, "Au 5d": 5, "the rest": 51}, "states_at_the_fermi_level_per_eV_per_atom_of_its_element": {"Ca 3d": 0.26, "Pt 5d": 0.17, "Au 5d": 0.039}}, "structure": {"cell": {"a": 10.762, "b": 4.114, "c": 15.52, "beta": 106.1}, "sites": [["Ca", "4i", 0.0256, 0, 0.388], ["Ca", "4i", 0.1087, 0, 0.9225], ["Ca", "4i", 0.2387, 0, 0.2394], ["Pt", "4i", 0.2795, 0, 0.6298], ["Au", "4i", 0.3641, 0, 0.4636], ["Au", "4i", 0.3875, 0, 0.9242], ["Au", "4i", 0.4884, 0, 0.7742]], "relaxed_in": "r²SCAN", "starting_structure": "a calculated one from the Alexandria database"}, "ground_state": {"method": "r²SCAN", "program": "our DFT code", "energy_above_hull_meV_per_atom": 43, "magnetic_order": "none"}, "notes_on_the_results": {"notes": ["Within 1.5 eV of the Fermi level the density of states, per eV and atom and averaged over about 0.1 eV, is highest (0.68) at +0.95 eV. Within 1.5 eV of the Fermi level it is lowest (0.26) at −1.00 eV.", "The rest of the states lies in shells that aren't named, such as most elements' outer s, or in no orbital, as between the atoms. At the Fermi level it is so large that the named shells are a poor description. Most metals' empty p shells aren't projected on, so their neighbours' counts and shares take in part of that weight."]}, "run_times": {"this_property": ["Our DFT code, r²SCAN single point with density of states, 2 runs (14 atoms, 9×9×9 k-mesh, 17×17×17 k-mesh for the density of states): 7.4 to 8.7 min each on 16 vCPUs (Intel Xeon).", "Of these, the runs added for the analysis of the shells (methods run: r²SCAN) used 2.3 vCPU-hours.", "Of these, the runs added for the analysis of the Fermi level (methods run: r²SCAN) used 2.0 vCPU-hours.", "A calculation may also rest on runs that weren't added for it."]}}